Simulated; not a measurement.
{"formula": "CeHf3O8", "space_group": "P1", "property": "surface energy and band edges", "of": {"face": "(-1 1 1)", "terminations": ["O, with O at 0.33 Å and O at 0.50 Å beneath it as cut", "O, with 2 O at 0.29 Å beneath it as cut"]}, "method": {"name": "r²SCAN on a slab", "program": "dft"}, "notes": ["The cut breaks 10.7 Hf–O (2.06 to 2.27 Å) and 4.3 Ce–O (2.26 to 2.31 Å) bonds per nm², for the two new faces together.", "The slab's two sides differ, so its energy and stress are their means, and any pair of numbers is in the order of the terminations.", "The slab is bare and stoichiometric. A learned potential (PET-OMat) chose its cut.", "The values leave out spin–orbit coupling.", "The remaining notes are on the crystal's structure and ground state.", "The gap in r²SCAN is typically 20 to 30% too narrow, by our tests.", "With spin–orbit coupling a gap in r²SCAN is usually too narrow, so it needn't be nearer the real one than the gap without."], "caution": "Some of these results are doubtful; see the notes after them.", "structure": {"cell": {"a": 5.154, "b": 5.175, "c": 5.311, "alpha": 91.42, "beta": 90.39, "gamma": 91.58}, "sites": [["Ce", "1a", 0, 0, 0], ["Hf", "1a", 0.0246, 0.5139, 0.4563], ["Hf", "1a", 0.4815, 0.5132, 0.9538], ["Hf", "1a", 0.4838, 0.0194, 0.513], ["O", "1a", 0.2192, 0.2694, 0.705], ["O", "1a", 0.244, 0.7559, 0.74], ["O", "1a", 0.2951, 0.7592, 0.2535], ["O", "1a", 0.2996, 0.2706, 0.2233], ["O", "1a", 0.6626, 0.1782, 0.8456], ["O", "1a", 0.7218, 0.6904, 0.6495], ["O", "1a", 0.8116, 0.6293, 0.1434], ["O", "1a", 0.8166, 0.1615, 0.365]], "relaxed_in": "r²SCAN", "starting_structure": "an ordered model of a disordered alloy, made by putting other elements into a structure from the Materials Project or the Crystallography Open Database and relaxing it with the learned potential PET-OMat", "slab": {"atoms": 72, "thickness_A": 18.1, "surface_cell": {"a": 7.2, "b": 7.38, "gamma": 62.0}}}, "values": {"mean_surface_energy_J_per_m2": null, "ionisation_energy_eV": null, "electron_affinity_eV": null}, "ground_state": {"method": "r²SCAN", "program": "dft", "energy_above_hull_meV_per_atom": 56, "magnetic_order": "none"}, "notes_on_the_results": {"notes": ["As cut, the slab has an electric field inside, from a polar cut or from charge that passes between its sides, and it wasn't relaxed. Another termination of this face needn't have one. Such a field tilts a slab's levels, and makes its energy depend on its thickness. So its figures are unreliable, and none is given as a value."], "on_the_method": {"known_error": "None applies, since it gives no value."}}, "run_times": {"this_property": ["The learned potential PET-OMat, first guess at the structure, which DFT may not use (12 atoms): 11 s on 4 vCPUs (AMD EPYC).", "The learned potential PET-OMat, screening and relaxations of candidate slabs, 6 runs (at most 128 atoms): from 94 s (1 face) to 5.2 min (12 faces) on 16 vCPUs, summing to 15 min.", "r²SCAN single point, 18 runs: from 18 s (24 atoms, 48 k-points) to 75 min (72 atoms, 64 k-points, cell with vacuum) on 16 vCPUs, summing to 6.7 h.", "r²SCAN single point, 6 runs (12 atoms): from 28 s to 36 s (both of those: 80 k-points) on 4 vCPUs, summing to 3.2 min.", "r²SCAN single point (144 atoms, 40 k-points, cell with vacuum): 2.8 h on 32 vCPUs (AMD EPYC).", "r²SCAN single point (12 atoms, 1,408 k-points): 17 s on one H100 GPU.", "r²SCAN single point with band energies, 2 runs (12 atoms, bands at 1 k-point): 28 s (48 k-points) and 35 s (72 k-points) on 4 vCPUs (AMD EPYC).", "HSE06 single point with band energies (12 atoms, 72 k-points, bands at 3 k-points): 1.7 min on 16 vCPUs (AMD EPYC).", "Together these used 201 vCPU-hours and 17 s of an H100.", "These runs were for 7 cuts of its faces together."]}}